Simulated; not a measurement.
{"formula": "La4FeSb2S10", "space_group": "Pbcm", "property": "the band gap in LAK, TASK, mTASK or HLE17, semilocal stand-ins for a hybrid", "method": {"name": "a meta-GGA made for gaps, starting from the crystal as relaxed in HSE06", "program": "VASP 6.6.1", "settings": {"functional": "mTASK"}, "run_in": "mTASK", "in_general": "Each meta-GGA is self-consistent on the ground state's structure and magnetic order, without spin–orbit coupling. Against measured gaps, our mean signed errors for s–p semiconductors and for insulators over 4.5 eV were: TASK +0.1 and −0.5 eV, mTASK +0.4 and +0.5, LAK −0.2 and −2.4, HLE17 −0.3 and −1.7, and r²SCAN −0.6 and −2.5. All were low for oxides with empty d shells, and TASK averaged −0.7 in oxides and fluorides. VASP gives the levels, and our own scripts find the band edges. Any check in GPAW calls Libxc through a wrapper of our own for LAK and HLE17, and makes some of its PAW files afresh."}, "structure": {"cell": {"a": 15.04, "b": 7.639, "c": 13.383}, "sites": [["La", "4c", 0.1235, 0.25, 0], ["La", "4c", 0.6263, 0.25, 0], ["La", "4d", 0.1902, 0.621, 0.25], ["La", "4d", 0.4371, 0.3767, 0.25], ["Fe", "4c", 0.3765, 0.25, 0], ["Sb", "4d", 0.0371, 0.9573, 0.25], ["Sb", "4d", 0.285, 0.0471, 0.25], ["S", "4d", 0.1256, 0.2364, 0.25], ["S", "4d", 0.3734, 0.7619, 0.25], ["S", "8e", 0.0438, 0.5743, 0.1055], ["S", "8e", 0.2092, 0.5848, 0.6058], ["S", "8e", 0.2903, 0.0741, 0.6024], ["S", "8e", 0.4656, 0.0864, 0.1054]], "relaxed_in": "HSE06", "starting_structure": "a measured one from the Crystallography Open Database"}, "values": {"band_gap_in_mTASK_in_eV": 1.17, "excess_of_the_least_direct_gap_over_the_band_gap_in_mTASK_in_eV": 0}, "notes_on_the_results": {"notes": ["Band gap in mTASK, by VASP, on the structure and in the magnetic order that HSE06 gave: 1.17 eV, direct, at Γ.", "Band gap in HSE06 itself, by our DFT code in the ground state: 2.12 eV, direct, at Γ.", "Moments within atomic spheres in mTASK: Fe 3.45 μB (HSE06 has 3.36)."]}, "run_times": {"this_calculation": ["VASP, mTASK ground state and band-edge search, including its r²SCAN start (68 atoms, 12 k-points, spin-polarised): 10 h on 60 vCPUs (AMD EPYC)."]}}